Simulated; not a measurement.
{"formula": "TiMnCoGa", "space_group": "Pmmm", "property": "plasma frequency and Fermi velocity", "method": {"name": "r²SCAN", "program": "The DFT code and BoltzTraP2 26.3.1", "known_error": "In our tests on 28 metals, its plasma frequencies missed the measured ones by 13% in the median and were mostly too high, most of all in the magnets Fe and FeSn, at 1.7 and 2.6 times the measured."}, "notes": ["BoltzTraP2 interpolated the bands from 16368 irreducible k-points. The sums over the Fermi surface are at 300 K, without spin–orbit coupling. The plasma frequency is Drude's, unscreened. All electrons are taken to have one mean free path λ, which isn't calculated. Correlations that make electrons heavier are left out.", "These are the figures of the magnetic order that is given, and can change much with that order.", "The remaining notes are on the crystal's structure and ground state.", "r²SCAN puts the magnetic metals Cr, Fe and Co too low in energy beside many of their compounds, so one that has been made can seem unstable, most of all where that element is among its competing phases.", "r²SCAN can give a metal moments that are too large, or that the real one lacks, and can choose the wrong order."], "structure": {"cell": {"a": 3.28, "b": 4.035, "c": 3.966}, "sites": [["Ti", "1a", 0, 0, 0], ["Mn", "1f", 0.5, 0.5, 0], ["Co", "1d", 0.5, 0, 0.5], ["Ga", "1g", 0, 0.5, 0.5]], "relaxed_in": "r²SCAN", "starting_structure": "a calculated one from the Alexandria database"}, "values": {"plasma_frequency_eV": 1.91, "rms_fermi_velocity_1e5_m_per_s": 2.66, "resistivity_times_mean_free_path_1e-16_ohm_m2": 38.4, "lowest_plasma_frequency_eV": 1.64, "highest_plasma_frequency_eV": 2.22, "resistivity_times_mean_free_path_along_best_axis_1e-16_ohm_m2": 29.4, "resistivity_times_mean_free_path_along_worst_axis_1e-16_ohm_m2": 48.8}, "ground_state": {"method": "r²SCAN", "program": "dft", "energy_above_hull_meV_per_atom": 114, "magnetic_order": "antiferromagnetic"}, "notes_on_the_results": {"notes": ["The plasma frequency is 2.22 eV along a, 1.83 along c and 1.64 along b, with a root mean square of 1.91. On their own k-mesh, these sums have 0.26 states per eV and atom at the Fermi level.", "The resistivity times λ is 29.4 × 10⁻¹⁶ Ω m² along a, 42.3 along c and 48.8 along b, with a harmonic mean of 38.4."]}, "run_times": {"this_property": ["r²SCAN single point with band energies, 39 runs (8 atoms, 810 k-points, spin-polarised): from 15 s (bands at 819 k-points) to 55 s (bands at 818 k-points) on 16 vCPUs, summing to 22 min.", "BoltzTraP2, band interpolation and Boltzmann transport, 4 runs (8 atoms): from 3 s (10 bands, 123 irreducible k-points) to 33 s (12 bands, 2,160 irreducible k-points) on 4 vCPUs (AMD EPYC), summing to 48 s.", "BoltzTraP2, band interpolation and Boltzmann transport, 2 runs (8 atoms, 12 bands): 1.8 min (5,899 irreducible k-points) and 23 min (16,368 irreducible k-points) on 32 vCPUs.", "Together these used 19 vCPU-hours."]}}